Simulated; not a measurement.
{"formula": "InTi2I6", "space_group": "C2", "property": "band gap", "method": {"name": "HSE06, without phonons or spin–orbit coupling, but for the values that name the coupling", "program": "dft", "known_error": "In our tests on 44 magnetic insulators of 3d metals, HSE06 missed the measured gap, mostly an edge of absorption, by 0.7 eV on average, and was usually too wide."}, "notes": ["The least direct gap is taken within one spin.", "HSE06's band edges were sought on its k-mesh, at points where the ground state's bands lie at or near their edges, and where its own levels pointed to a narrower gap. So a place that symmetry doesn't fix is usually taken from those bands, and is only rough.", "HSE06 can hold up moments and open a false gap in a compound that is really a metal, as many with one d electron or a mixed valence are.", "That is with the moments along c, and is only an estimate, since a magnet's band edges may be other states in the two methods.", "Coordinates of k are in the reciprocal axes of the conventional cell.", "The remaining notes are on the crystal's structure and ground state.", "The crystal's structure is within 0.1 Å of space group P312.", "r²SCAN+U+rVV10 can choose the wrong magnetic order, or give one to a crystal that really has none.", "With a U, an order of the d orbitals can distort a crystal far more than it really does."], "caution": "Some of these results are doubtful; see the notes after them.", "structure": {"cell": {"a": 7.403, "b": 12.861, "c": 7.264, "beta": 90.32}, "sites": [["In", "2a", 0, 0, 0], ["Ti", "2b", 0, 0.331, 0.5], ["Ti", "2b", 0, 0.6662, 0.5], ["I", "4c", 0.1298, 0.503, 0.7282], ["I", "4c", 0.1775, 0.8129, 0.7274], ["I", "4c", 0.1893, 0.181, 0.7293]], "relaxed_in": "r²SCAN+U+rVV10 (U = 1.4 eV on Ti)", "starting_structure": "a calculated one from the Alexandria database"}, "values": {"band_gap_eV": 0.9, "gap_type": "indirect", "valence_top_at": "near k = (0.33, 1, 0)", "conduction_bottom_at": "zone-boundary point k = (0.5, 0.5, −0.5)", "least_direct_gap_eV": 1.02, "least_direct_gap_at": "near k = (0.33, 1, 0)", "band_gap_with_spin_orbit_eV": 0.9, "sizes_of_the_largest_moments_within_atomic_spheres_μB": {"Ti": 1.67}}, "ground_state": {"method": "r²SCAN+U+rVV10", "program": "dft", "energy_above_hull_meV_per_atom": 54, "band_gap_eV": 0.65, "band_gap_with_spin_orbit_eV": 0.64, "magnetic_order": "ferromagnetic", "kind_of_order_is_decided_in_this_method": false}, "notes_on_the_results": {"notes": ["Both edges belong to the majority spin.", "HSE06's state is the lower of two that were found with the d or f orbitals filled differently, by 19 meV per atom.", "Spin–orbit coupling doesn't change the gap in r²SCAN+U+rVV10 on this structure, and so is taken not to change HSE06's.", "The remaining notes are on the crystal's structure and ground state.", "The crystal's relaxation began in space group P-31m with 9 atoms in the primitive cell, and didn't keep that symmetry.", "The magnetic order is undecided, since the lowest states are too close to rank with confidence.", "The gap depends on the order: in r²SCAN+U+rVV10 and on the same k-points, another state, with opposed spins and no net moment, has a gap that is 0.08 eV wider."]}, "run_times": {"this_property": ["HSE06 single point with band energies, 2 runs (9 atoms, 3×3×3 k-mesh, bands at 9 k-points, spin-polarised): 2.5 to 2.8 min each on 16 vCPUs (Intel Xeon).", "PBEsol+U single point, 2 runs (9 atoms, 8 k-points, spin-polarised): 9 to 20 s each on 4 vCPUs (Intel Xeon).", "PBEsol+U search for the lowest filling of the orbitals (9 atoms, 8 k-points, spin-polarised, light settings): 2.1 min on 4 vCPUs (Intel Xeon).", "Together these used 95 vCPU-minutes."]}}